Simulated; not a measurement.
{"step": "Mo((CH3)3CN)2(N(CH3)2)2* → Mo((CH3)3CN)(N(CH3)2)2* + (CH3)3CN*", "covered_by": "Al*, 25 in the cell, or 14.3 a nm²", "face": "Mo(110)", "about": "Part of a network of reactions for the thermal atomic layer deposition of Mo on itself. The slab was cut from the crystal at rev-vdW-DF2's lattice (a = 3.149 Å), and is 6.7 Å thick, with its lowest 50% of atoms held. In rev-vdW-DF2's tests of this slab with Cl, CO and an adatom, a finer k-mesh than the energies' moved an energy of adsorption by up to 0.03 eV (1.5%), a wider cell (where the site was the same) by 0.02 eV (0.8%), and more held layers by 0.02 eV (0.9%), where the percentages are of those energies' mean size. ", "method": "Plane-wave PAW DFT in our DFT code. rev-vdW-DF2 made the structures and vibrations, from starts that learned potentials proposed, and r²SCAN+rVV10, optB88-vdW and RPBE are single points on those structures. optB88-vdW is close kin to rev-vdW-DF2, so their agreement shows little. RPBE has no dispersion, so it binds large fragments too weakly, to the slab and to each other. A star marks what is adsorbed. Energies are electronic, with no zero-point energy unless they say so. PET-MAD ran with D3 dispersion. The slab is Mo100, with its lowest 50 atoms held, in a cell of 1.75 nm² by 30 Å, with a dipole correction. Its k-mesh is 2×2 shifted for structures and 3×3 for energies, which are extrapolated from a Gaussian smearing of 0.2 eV. Each energy had a search for lower electronic states. rev-vdW-DF2's also tested for a magnet, and the other methods have spin only where it found one. In a bond or a structure the slab's atoms are marked (s) and the layer's (l), and z is from the slab's highest atom under the layer alone. Atoms count as bonded within 1.22 times the sum of their covalent radii plus 0.1 Å, and hollows of different stacking aren't told apart. Wavenumbers are with the slab held still, so by the reduced mass the stretch of a bond to one of its atoms is too low, by up to about half where that atom is much the lighter. The layer is held still too, so the stretch of a heavy atom's bond to one of its light atoms can be several times too low. The layer serves as the surface. Its atoms stay near their places in the lowest arrangement found in which all touch the slab, and none of the slab's moves by over about 1.8 Å. Each energy is taken against that layer alone. Whatever the equation names is added to the whole layer. Whether such a layer would form, or last at a process's temperature, isn't tested here. Each reactant and product is at its lowest found, in a cell of its own with the whole layer.", "the_layer_alone_in_rev-vdW-DF2": {"copies_by_their_bonds": {"Al to 3 Mo": 25}, "contacts_of_bonding_length_between_copies": {"Al–Al": 75}}, "search": "The learned potential PET-MAD began 18 scans and 40 guesses with the bonds half made, and refined the lowest. DFT tried 2 of its lowest paths, and a lower one may exist. Moves between sites are taken to be faster than the step.", "known_errors": ["Against 15 barriers of small molecules on Ru, Rh, Ir and NiAl, derived from measurements (three are those of functionals that match molecular beams, one of them RPBE), the mean absolute error was 0.41 eV (46% of the mean size) in rev-vdW-DF2, 0.50 (55%) in r²SCAN+rVV10, 0.35 (39%) in optB88-vdW and 0.16 (18%) in RPBE. On average rev-vdW-DF2 put the 7 from the gas 0.56 eV (77%) too low, the 5 splittings on the surface 0.29 eV (31%) too low and the 3 recombinations 0.28 eV (22%) too high. In rev-vdW-DF2, 29 differences between them of over 0.2 eV (0.87 on average) were 58% off, and 86% had the right sign. So rev-vdW-DF2 missed our pass mark (0.2 eV and 25%, with differences under 50% off and 85% right in sign). RPBE met it. Trends between faces are barely tested. No measured case had a halogen, a precursor or a large ligand, or was on Mo or a silicide.", "In all 26 whole reactions that were checked against tabulated enthalpies (of metal halides, carbonyls and RuO₄), all four methods put the way from the gaseous precursor to the film too far uphill, by a mean 1.6 to 1.9 eV a molecule (47% to 57% of the mean size). Their spread doesn't show this error, and how it's shared among the steps is unknown.", "That check is of clean faces. Among spectators only two values were checked, water's binding among O on Ru and CO's barrier to burning among O on Rh (with 0.44 of a layer, against the measured 0.5), and the mean absolute error was 0.18 eV (20% of the mean size) in rev-vdW-DF2, 0.33 (37%) in r²SCAN+rVV10, 0.18 (21%) in optB88-vdW and 0.27 (30%) in RPBE. These are too few for a pass.", "A lower arrangement may exist. A fragment that is no step's reactant has seldom had such a start.", "Of 161 random states and tops on covered faces, a search twice as long from another seed found one lower by over 0.1 eV for 29 (18%), by 1.12 eV at most, and only a higher one for 25. It found one for 1 of the 2 that had none.", "In 14 random cases with no spin in the narrower cells, VASP's r²SCAN+rVV10 gave the saddles' heights over their two ends within 0.008 eV of this program's on average (1.0% of their mean size), and 0.04 eV at worst."], "outcome": "The top is a saddle that was converged on DFT's forces, with a negative curvature along its mode. DFT relaxations from its two sides gave the structures before and after it. Those could stop at 0.05 eV/Å, so either may be a shelf and no true minimum.", "top_above_the_reactants_eV": {"covered": {"rev-vdW-DF2": 0.55, "r²SCAN+rVV10": 0.49, "optB88-vdW": 0.55, "RPBE": 0.71, "range": "0.22 eV, 38% of their mean size (0.06 eV without RPBE)"}, "clean": {"rev-vdW-DF2": 0.46, "r²SCAN+rVV10": 0.46, "optB88-vdW": 0.44, "RPBE": 0.21}}, "top_above_the_free_molecule_eV": {"covered": {"rev-vdW-DF2": -1.52, "r²SCAN+rVV10": -2.07, "optB88-vdW": -1.66, "RPBE": 1.8, "range": "3.87 eV, 220% of their mean size (0.55 eV without RPBE)", "signs": "differ, but only by RPBE's"}, "clean": {"rev-vdW-DF2": -4.22, "r²SCAN+rVV10": -4.81, "optB88-vdW": -4.24, "RPBE": -0.22}}, "rise_of_the_top_from_the_clean_face_eV": {"rev-vdW-DF2": 2.69, "r²SCAN+rVV10": 2.75, "optB88-vdW": 2.58, "RPBE": 2.02, "range": "0.73 eV, 29% of their mean size (0.17 eV without RPBE)", "signs": "agree"}, "rates": {"about": "By transition-state theory, at kT/h over the highest in free energy of the top and the two sides, with no tunnelling, diffusion or count of equivalent paths. Where two fragments meet, a constant is per site, and is to be multiplied by both coverages. The adsorbate's atoms vibrate harmonically on a rigid slab, with imaginary modes and those under 50 cm⁻¹ raised to that, which understates the entropy of what is loosely bound. They leave out the layer's own vibrations and the entropy of its arrangements. The products apart have no energy here, so no rise to them is counted.", "°C": [200, 300, 400], "forward": {"rev-vdW-DF2_zero_point_change_to_the_top_eV": -0.01, "rev-vdW-DF2_prefactor_over_the_top_at_300_°C_per_s": "1.4e+12", "log10_rate_constant_per_s": {"rev-vdW-DF2": [6.4, 7.4, 8.1], "r²SCAN+rVV10": [7.1, 8.0, 8.6], "optB88-vdW": [6.4, 7.4, 8.1], "RPBE": [4.7, 6.0, 6.9], "range": [2.4, 2.0, 1.7], "range_without_RPBE": [0.7, 0.6, 0.5]}}, "from_the_gas": {"about": "Of an ideal gas that is trapped at every collision, and then either leaves or takes this step, on 15 sites a nm².", "collisions_per_site_and_s_at_10_Pa": [4500.0, 4100.0, 3700.0], "log10_chance_per_collision": {"rev-vdW-DF2": [0.0, 0.0, -0.9], "r²SCAN+rVV10": [0.0, 0.0, 0.0], "optB88-vdW": [0.0, 0.0, -0.2], "RPBE": [-31.7, -28.2, -25.7], "range": [31.7, 28.2, 25.7], "range_without_RPBE": [0.0, 0.0, 0.9]}}}, "in_rev-vdW-DF2": {"apart": {"Mo((CH3)3CN)2(N(CH3)2)2*": "Mo to 4 Al; N to 1 Al (×3)"}, "along_the_path": {"before": {"eV_against_the_top_on_the_structures_mesh": -0.56, "parting_Mo1–N29_Å": 2.0, "bonded": "Mo to 4 Al; N to 1 Al (×3)"}, "top": {"eV_against_the_top_on_the_structures_mesh": 0.0, "parting_Mo1–N29_Å": 2.83, "bonded": "Mo to 4 Al; N to 2 Al; N to 1 Al (×2)"}, "after": {"eV_against_the_top_on_the_structures_mesh": -1.02, "parting_Mo1–N29_Å": 4.05, "bonded": "Mo to 4 Al; N to 3 Al; N to 1 Al (×2)"}}, "at_the_top": {"bonds_to_the_slab_Å": {"Mo1–Al(l)": [2.55, 2.83, 2.99, 3.09], "N29–Al(l)": [1.92, 1.99], "N34–Al(l)": [1.97], "N43–Al(l)": [1.98]}, "own_bonds_Å": {"C2–C6": 1.54, "C6–C7": 1.54, "C6–C11": 1.54, "Mo1–N15": 1.75, "C6–N15": 1.46, "C16–C20": 1.54, "C20–C21": 1.55, "C20–C25": 1.54, "C20–N29": 1.52, "Mo1–N34": 2.35, "C30–N34": 1.48, "N34–C35": 1.47, "Mo1–N43": 2.3, "C39–N43": 1.47, "N43–C44": 1.47}, "bader_charge_e": -3.01, "bader_charges_e": {"Mo1": 0.63, "C2": 0.03, "C6": 0.36, "C7": 0.02, "C11": 0.03, "N15": -0.97, "C16": 0.0, "C20": 0.34, "C21": 0.0, "C25": 0.01, "N29": -1.75, "C30": 0.3, "N34": -1.33, "C35": 0.3, "C39": 0.29, "N43": -1.32, "C44": 0.3}, "work_function_eV": {"the_layer_alone": 4.58, "with_it": 3.52}, "wavenumbers_cm-1": "21 37 52 59 76 84 117 122 135 141 147 166 182 188 192 196 204 215 217 227 244 251 255 265 266 274 282 291 300 306 331 347 355 360 380 388 392 403 409 438 443 452 492 509 513 516 525 541 568 748 785 863 875 883 895 897 905 912 923 928 993 998 1006 1007 1009 1011 1072 1073 1095 1101 1107 1118 1124 1127 1165 1172 1176 1185 1185 1190 1191 1330 1337 1338 1339 1365 1369 1370 1373 1394 1396 1398 1402 1408 1412 1415 1420 1420 1425 1425 1428 1433 1436 1441 1441 1445 1450 1453 1455 1465 1473 2845 2851 2860 2870 2907 2911 2914 2920 2926 2930 2934 2938 2942 2947 2963 2972 2987 3000 3002 3009 3014 3016 3020 3030 3044 3050 3052 3053 3054 3090", "structure_Å": "Mo1 0.00 0.00 4.35; C2 3.05 1.70 6.42; H3 3.33 0.70 6.78; H4 3.50 2.44 7.10; H5 3.46 1.86 5.42; C6 1.52 1.91 6.44; C7 1.27 3.40 6.13; H8 1.52 3.62 5.08; H9 0.25 3.71 6.33; H10 1.94 4.00 6.76; C11 0.96 1.56 7.83; H12 -0.12 1.73 7.87; H13 1.16 0.51 8.08; H14 1.44 2.20 8.60; N15 0.84 1.03 5.48; C16 -1.58 -1.77 6.27; H17 -0.51 -1.75 6.02; H18 -1.67 -2.32 7.22; H19 -1.92 -0.74 6.44; C20 -2.40 -2.46 5.16; C21 -3.89 -2.37 5.55; H22 -4.04 -2.88 6.52; H23 -4.52 -2.89 4.81; H24 -4.26 -1.35 5.66; C25 -2.09 -3.97 5.20; H26 -2.80 -4.54 4.58; H27 -2.20 -4.34 6.23; H28 -1.08 -4.23 4.86; N29 -2.12 -1.79 3.82; C30 2.87 -1.18 5.02; H31 2.65 -1.09 6.10; H32 3.70 -1.91 4.90; H33 3.19 -0.21 4.64; N34 1.66 -1.66 4.32; C35 1.37 -2.96 4.94; H36 0.48 -3.41 4.49; H37 1.21 -2.84 6.03; H38 2.21 -3.66 4.80; C39 -3.14 0.92 4.97; H40 -3.49 -0.05 4.60; H41 -2.99 0.86 6.06; H42 -3.92 1.68 4.79; N43 -1.89 1.30 4.29; C44 -1.58 2.62 4.87; H45 -2.42 3.33 4.73; H46 -1.42 2.50 5.96; H47 -0.67 3.05 4.43; Al(l) 1.07 1.10 2.31; Al(l) -0.97 -1.95 2.29; Al(l) 1.78 -1.55 2.35; Al(l) -1.72 1.02 2.34; Al(l) -3.52 -1.73 2.41"}}, "notes": ["In RPBE the reactant lies above the free molecule at this structure, so barriers and rates from that state mean little there."], "doubts": ["Some of these results are doubtful; see the notes after them."], "notes_on_the_results": {"doubts": ["On a rigid slab the saddle has no imaginary mode, so its lowest one is left out of the rates."]}, "run_times": ["a search for a fragment's layers with the learned potential PET-MAD (129 atoms): 884 s on 16 vCPUs (AMD EPYC).", "anneals by molecular dynamics, and relaxations with a learned potential, and not DFT (125 atoms): 42 s on one shared H100.", "relaxations with a learned potential, and not DFT (125 atoms): 1 s on one shared H100.", "rev-vdW-DF2 relaxation of a slab in our DFT code (125 atoms): 83 s on 16 vCPUs (AMD EPYC).", "rev-vdW-DF2 single point on a slab in our DFT code, with a search for lower electronic states, 2 runs (125 atoms): 73 to 883 s each on 16 vCPUs (AMD EPYC, Intel Xeon).", "a search for a fragment's poses with the learned potential PET-MAD (172 atoms): 3,078 s on 16 vCPUs (AMD EPYC).", "a search for a step's saddles with the learned potential PET-MAD (172 atoms): 3,266 s on 16 vCPUs (Intel Xeon).", "rev-vdW-DF2 search for a saddle and its ends in our DFT code, with the learned potential PET-MAD choosing the steps, 2 runs (172 atoms): 5,087 to 39,549 s each on 16 vCPUs (Intel Xeon).", "a run of our DFT code that needed more memory, 2 runs (125 to 172 atoms): 304 to 418 s each on 16 vCPUs (Intel Xeon).", "rev-vdW-DF2 single point on a slab in our DFT code, with a search for lower electronic states, 2 runs (125 to 172 atoms): 373 to 958 s each on 32 vCPUs (AMD EPYC, Intel Xeon).", "r²SCAN+rVV10 single point on a slab in our DFT code, with a search for lower electronic states, 2 runs (125 to 172 atoms): 410 to 808 s each on 16 vCPUs (AMD EPYC, Intel Xeon).", "optB88-vdW single point on a slab in our DFT code, with a search for lower electronic states, 2 runs (125 to 172 atoms): 104 to 237 s each on 16 vCPUs (AMD EPYC, Intel Xeon).", "RPBE single point on a slab in our DFT code, with a search for lower electronic states, 2 runs (125 to 172 atoms): 164 to 221 s each on 16 vCPUs (Intel Xeon).", "rev-vdW-DF2 relaxation of a held top in our DFT code, with the learned potential PET-MAD choosing the steps (172 atoms): 286 s on 16 vCPUs (Intel Xeon).", "rev-vdW-DF2 force constants of an adsorbate by finite differences in our DFT code, 8 runs (172 atoms): 1,578 to 6,170 s each on 16 vCPUs (AMD EPYC, Intel Xeon)."]}